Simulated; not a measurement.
{"formula": "AgNO2", "space_group": "Imm2", "property": "dielectric response", "method": {"name": "r²SCAN perturbation theory for the field, and r²SCAN+rVV10 finite displacements for the vibrations, at 0 K", "program": "dft", "known_error": "In our tests against measurements, in r²SCAN, electronic permittivities under 5, in transition metals' compounds, were typically 10% off (4 crystals)."}, "notes": ["In our tests on crystals that have gaps under 1.5 eV and no Pb or Bi, the electronic permittivity was up to 40% off.", "The indices and the reflectance, at normal incidence, hold well below the gap and above the vibrations, and the polarisability is by Clausius and Mossotti's relation. A single permittivity is a mean over directions, and the single index and the reflectance follow from the mean electronic permittivity. The principal indices are listed lowest first, and the birefringence is their spread.", "Tensors have x along a and y in the plane of a and b, and a Born tensor is that of the atom at its site's listed position, with a row for each direction of the field.", "The listed frequencies are harmonic, at Γ and transverse, with each degenerate set given once. Stability away from Γ wasn't calculated.", "The remaining notes are on the crystal's structure and ground state.", "r²SCAN+rVV10 puts Cu's and Ag's filled d levels too high, so such a compound's gap is typically 0.8 to 1.5 eV too narrow, and can close."], "caution": "Some of these results are doubtful; see the notes after them.", "structure": {"cell": {"a": 3.159, "b": 6.336, "c": 5.115}, "sites": [["Ag", "2a", 0, 0, 0], ["N", "2a", 0, 0, 0.4414], ["O", "4d", 0, 0.1662, 0.5738]], "relaxed_in": "r²SCAN+rVV10", "starting_structure": "a measured one from the Crystallography Open Database"}, "values": {"static_permittivity": null, "electronic_permittivity": 4.15, "ionic_permittivity": null, "refractive_index": 2.04, "principal_refractive_indices": [1.762, 2.046, 2.274], "birefringence": 0.512, "reflectance_below_the_gap": 0.117, "electronic_polarisability_Å3_per_formula_unit": 6.26, "static_permittivity_tensor": null, "electronic_permittivity_tensor": [[3.1, 0, 0], [0, 5.17, 0], [0, 0, 4.18]], "born_charges_e": [{"site": "Ag", "mean": 1.16, "tensor": [[1.11, 0, 0], [0, 1.21, 0], [0, 0, 1.16]]}, {"site": "N", "mean": 1.16, "tensor": [[-0.29, 0, 0], [0, 3.21, 0], [0, 0, 0.54]]}, {"site": "O", "mean": -1.16, "tensor": [[-0.41, 0, 0], [0, -2.21, -1.34], [0, 0.07, -0.85]]}], "infrared_active_frequencies_cm-1": [29, 117, 204, 261, 326, 858, 1240, 1317], "permittivity_that_each_adds": null, "other_optical_frequencies_cm-1": [123], "highest_polar_longitudinal_frequency_cm-1": 1350}, "ground_state": {"method": "r²SCAN+rVV10", "program": "dft", "energy_above_hull_meV_per_atom": 103, "magnetic_order": "none"}, "notes_on_the_results": {"notes": ["The static permittivity is too unsure to count as a result. A polar vibration, at 29 cm⁻¹, is too near zero to tell whether the crystal would distort, since for such a vibration a real frequency under 29 cm⁻¹ can't be told from an imaginary one. As calculated, the static permittivity would be 44.8 along a, 9.92 along b and 4.91 along c, with a mean of 19.9. The polar vibrations' mean frequency, weighted by what each adds and taken over inverse squares, is only roughly 31 cm⁻¹.", "The lowest optical vibration's kinetic energy is 38% O, 33% N and 29% Ag, and the highest one's 52% N and 48% O.", "In this method a strain lowers the structure's energy, so it is mechanically unstable, and these values are for it undistorted.", "The remaining notes are on the crystal's structure and ground state.", "Its volume ends 9% smaller and its cell's a ends 10% shorter than in the measured structure from which it began, which is beyond the usual error.", "The crystal's strongest bonds, judged by their lengths, formed chains before its relaxation, and now form a three-dimensional network."]}, "run_times": {"this_property": ["r²SCAN+rVV10 finite-difference Γ-point phonons with their ground state (4 atoms, 288 k-points): 20 s on 16 vCPUs (AMD EPYC).", "r²SCAN DFPT permittivity and Born charges with their ground state (4 atoms, 288 k-points, further k-points of its own for the field's response): 52 s on 4 vCPUs (Intel Xeon).", "Together these used 8.8 vCPU-minutes."]}}